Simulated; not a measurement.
{"formula": "Ta6Nb3Te2S3", "space_group": "P2_1/m", "property": "electric field gradients and quadrupole couplings", "method": {"name": "r²SCAN", "program": "dft", "known_error": "In our tests on 74 crystals, 83 quadrupole couplings of various elements lay typically 10% from the measured ones, and within 25% four times in five, though small ones can be far off."}, "notes": ["The gradients are for atoms at rest. Vzz is the tensor's principal value of largest size. A coupling is the size of eQVzz/h, for the isotope's tabulated quadrupole moment Q (Stone, IAEA, INDC(NDS)-0833, 2021). A site's number counts its element's sites in the structure's order.", "Spin–orbit coupling is left out, which can move the gradients at and beside Ta and Te. In our tests it moved some heavy elements' by next to nothing, and Bi's in Bi₂Se₃ by over half."], "caution": "Some of these results are doubtful; see the notes after them.", "values": {"sites": {"Ta1": {"Vzz_1e21_V_per_m2": 2.53, "asymmetry": 0.45, "isotope": "181Ta", "quadrupole_coupling_size_MHz": 194, "highest_NQR_line_MHz": 40.7}, "Ta2": {"Vzz_1e21_V_per_m2": -22.4, "asymmetry": 0.33, "isotope": "181Ta", "quadrupole_coupling_size_MHz": 1721, "highest_NQR_line_MHz": 365}, "Ta3": {"Vzz_1e21_V_per_m2": 4.44, "asymmetry": 0.32, "isotope": "181Ta", "quadrupole_coupling_size_MHz": 341, "highest_NQR_line_MHz": 72.2}, "Ta4": {"Vzz_1e21_V_per_m2": -16.8, "asymmetry": 0.45, "isotope": "181Ta", "quadrupole_coupling_size_MHz": 1288, "highest_NQR_line_MHz": 270}, "Ta5": {"Vzz_1e21_V_per_m2": 13.2, "asymmetry": 0.8, "isotope": "181Ta", "quadrupole_coupling_size_MHz": 1012, "highest_NQR_line_MHz": 202}, "Ta6": {"Vzz_1e21_V_per_m2": -13.5, "asymmetry": 0.21, "isotope": "181Ta", "quadrupole_coupling_size_MHz": 1036, "highest_NQR_line_MHz": 221}, "Nb1": {"Vzz_1e21_V_per_m2": -7.53, "asymmetry": 0.21, "Vzz_axis": "along c (towards a neighbouring S)", "isotope": "93Nb", "quadrupole_coupling_size_MHz": 58.3, "highest_NQR_line_MHz": 9.68}, "Nb2": {"Vzz_1e21_V_per_m2": 1.15, "asymmetry": 0.78, "Vzz_axis": "along b", "isotope": "93Nb", "quadrupole_coupling_size_MHz": 8.9, "highest_NQR_line_MHz": 1.41}, "Nb3": {"Vzz_1e21_V_per_m2": -7.94, "asymmetry": 0.15, "Vzz_axis": "at 17° to its shortest bond (to S)", "isotope": "93Nb", "quadrupole_coupling_size_MHz": 61.4, "highest_NQR_line_MHz": 10.2}, "Te1": {"Vzz_1e21_V_per_m2": 5.88, "asymmetry": 0.0}, "Te2": {"Vzz_1e21_V_per_m2": 7.14, "asymmetry": 0.77}, "S1": {"Vzz_1e21_V_per_m2": -1.57, "asymmetry": 0.46, "isotope": "33S", "quadrupole_coupling_size_MHz": 2.63, "highest_NQR_line_MHz": 1.36}, "S2": {"Vzz_1e21_V_per_m2": -1.29, "asymmetry": 0.2, "isotope": "33S", "quadrupole_coupling_size_MHz": 2.16, "highest_NQR_line_MHz": 1.09}, "S3": {"Vzz_1e21_V_per_m2": -1.87, "asymmetry": 0.99, "isotope": "33S", "quadrupole_coupling_size_MHz": 3.14, "highest_NQR_line_MHz": 1.81}}}, "structure": {"cell": {"a": 12.297, "b": 3.431, "c": 13.657, "beta": 112.06}, "sites": [["Ta", "2e", 0.0186, 0.25, 0.0907], ["Ta", "2e", 0.1768, 0.25, 0.9509], ["Ta", "2e", 0.2479, 0.25, 0.3079], ["Ta", "2e", 0.784, 0.25, 0.8681], ["Ta", "2e", 0.8342, 0.25, 0.2207], ["Ta", "2e", 0.9548, 0.25, 0.7351], ["Nb", "2e", 0.0546, 0.25, 0.4376], ["Nb", "2e", 0.4067, 0.25, 0.9124], ["Nb", "2e", 0.4195, 0.25, 0.1507], ["Te", "2e", 0.5585, 0.25, 0.6699], ["Te", "2e", 0.7457, 0.25, 0.5225], ["S", "2e", 0.1075, 0.25, 0.6353], ["S", "2e", 0.6374, 0.25, 0.2311], ["S", "2e", 0.6621, 0.25, 0.9892]], "relaxed_in": "r²SCAN", "starting_structure": "a calculated one from the Materials Project"}, "ground_state": {"method": "r²SCAN", "program": "dft", "energy_above_hull_meV_per_atom": 10, "magnetic_order": "none"}, "notes_on_the_results": {"notes": ["At Nb2, a coarser mesh of k-points changes the gradient by 6%.", "By Löwdin's projections, Nb1's d orbitals hold 4.47 electrons, and dxy + dx²−y² − (dxz + dyz)/2 − dz² is −0.19, with z along the axis of Vzz; Nb2's d orbitals hold 4.40 electrons, and dxy + dx²−y² − (dxz + dyz)/2 − dz² is +0.14, with z along the axis of Vzz; Nb3's d orbitals hold 4.50 electrons, and dxy + dx²−y² − (dxz + dyz)/2 − dz² is −0.16, with z along the axis of Vzz. These counts move charge from anions to cations, so they compare only between sites with like neighbours, and to about 0.03 electron. A positive imbalance makes Vzz more positive, but uneven p orbitals, which aren't counted, often outweigh it.", "At Ta1, Ta2, Ta3, Ta4, Ta5, Ta6, Te1, Te2, S1, S2 and S3, a coarser mesh of k-points may change the gradient by up to a quarter, or by 0.04 × 10²¹ V/m² where it is small.", "Where the asymmetry is near 1, Vzz's sign and axis say little."]}, "run_times": {"this_property": ["r²SCAN single point with electric field gradients, 2 runs (28 atoms): 28 s (108 k-points) and 69 s (192 k-points) on 16 vCPUs (Intel Xeon).", "r²SCAN single point (28 atoms, 168 k-points): 74 s on 16 vCPUs (Intel Xeon).", "Together these used 46 vCPU-minutes."]}}